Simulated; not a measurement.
{"formula": "Sc2Se3", "space_group": "R-3", "property": "effective masses", "method": {"name": "r²SCAN without spin–orbit coupling or phonons, as the bare bands' conductivity masses, averaged over each edge's carriers at 300 K", "program": "The DFT code and BoltzTraP2 26.3.1", "known_error": "In our tests against HSE06 with spin–orbit coupling, r²SCAN's mean masses were 8% off for the electrons of 12 semiconductors and 13% off for the holes of nine, which were mostly too light."}, "notes": ["A carrier's mass is the harmonic mean over directions.", "The distance to the next band is the least at one k-point, among the states within 0.1 eV of the edge.", "Spin–orbit coupling splits a degenerate valence top, and can make the holes' density-of-states mass lighter.", "Coordinates of k are in the reciprocal axes of the conventional cell.", "The remaining notes are on the crystal's structure and ground state.", "The gap in r²SCAN is typically 20 to 30% too narrow, by our tests."], "caution": "Some of these results are doubtful; see the notes after them.", "structure": {"cell": {"a": 6.688, "c": 19.092}, "sites": [["Sc", "3a", 0, 0, 0], ["Sc", "3b", 0, 0, 0.5], ["Sc", "6c", 0, 0, 0.1778], ["Se", "18f", 0.0086, 0.3516, 0.7531]], "relaxed_in": "r²SCAN", "starting_structure": "a calculated one from the Open Quantum Materials Database"}, "values": {"electron_mass_mₑ": 1.3, "electron_masses_by_direction_mₑ": {"in the ab plane": 0.95, "along c": 3.5}, "electron_density_of_states_mass_mₑ": 6.6, "effective_density_of_conduction_states_at_300_K_per_cm3": 4.3e+20, "conduction_bottom_at": "near k = (0.34, 0.32, 0.21)", "distance_to_the_next_conduction_band_eV": 0.27, "hole_mass_mₑ": 0.5, "hole_masses_by_direction_mₑ": {"in the ab plane": 0.38, "along c": 1.3}, "hole_density_of_states_mass_mₑ": 0.89, "effective_density_of_valence_states_at_300_K_per_cm3": 2.1e+19, "valence_top_at": "Γ", "distance_to_the_next_valence_band_eV": 0.0}, "ground_state": {"method": "r²SCAN", "program": "dft", "energy_above_hull_meV_per_atom": 18, "magnetic_order": "none"}, "notes_on_the_results": {"notes": ["Two bands meet at the valence top.", "HSE06 puts the conduction bottom at zone-boundary point k = (0, 0.5, 1), so the electrons' masses may differ from these.", "The remaining notes are on the crystal's structure and ground state.", "The crystal lies 18 meV per atom above another structure of this formula, one from the Materials Project in space group Fddd."]}, "run_times": {"this_property": ["r²SCAN single point with band energies, 2 runs (10 atoms, 50 k-points): 8 s (bands at 1 k-point) and 14 s (bands at 40 k-points) on 4 vCPUs (AMD EPYC).", "r²SCAN single point with band energies, 5 runs (10 atoms, 50 k-points): from 11 s (bands at 193 k-points) to 17 s (bands at 320 k-points) on 16 vCPUs (AMD EPYC), summing to 67 s.", "BoltzTraP2, band interpolation and Boltzmann transport (10 atoms, 6 bands, 724 irreducible k-points): 33 s on 4 vCPUs (AMD EPYC).", "Together these used 22 vCPU-minutes."]}}